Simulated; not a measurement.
{"formula": "Lu2Ni2Al", "space_group": "Immm", "property": "electric field gradients and quadrupole couplings", "method": {"name": "r²SCAN", "program": "our DFT code", "known_error": "In our tests on 74 crystals, 83 quadrupole couplings of various elements lay typically 10% from the measured ones, and within 25% four times in five, though small ones can be far off."}, "notes": ["The gradients are for atoms at rest. Vzz is the tensor's principal value of largest size. A coupling is the size of eQVzz/h, for the isotope's tabulated quadrupole moment Q (Stone, IAEA, INDC(NDS)-0833, 2021).", "Spin–orbit coupling is left out, which can move the gradients at and beside Lu. In our tests it moved some heavy elements' by next to nothing, and Bi's in Bi₂Se₃ by over half.", "The gradient at Ni is less sure than the known error says. In our repeats of gradients over 0.3 × 10²¹ V/m² that passed our other checks, our DFT code's and VASP's sizes differed by over a quarter at 17 of 48 sites of Ni and 12 of 44 of Ir, against 4% of all others."], "caution": "Some of these results are doubtful; see the notes after them.", "structure": {"cell": {"a": 4.108, "b": 5.274, "c": 8.068}, "sites": [["Lu", "4i", 0, 0, 0.2978], ["Ni", "4g", 0, 0.2673, 0], ["Al", "2b", 0, 0.5, 0.5]], "relaxed_in": "r²SCAN", "starting_structure": "a calculated one from the Materials Project"}, "values": {"sites": {"Lu": {"Vzz_1e21_V_per_m2": 9.0, "asymmetry": 0.54, "isotope": "175Lu", "quadrupole_coupling_size_MHz": 759, "highest_NQR_line_MHz": 158}, "Ni": {"Vzz_1e21_V_per_m2": 4.55, "asymmetry": 0.03, "isotope": "61Ni", "quadrupole_coupling_size_MHz": 17.8, "highest_NQR_line_MHz": 8.91}, "Al": {"Vzz_1e21_V_per_m2": 2.45, "asymmetry": 0.59, "Vzz_axis": "along c", "isotope": "27Al", "quadrupole_coupling_size_MHz": 8.67, "highest_NQR_line_MHz": 2.45}}}, "ground_state": {"method": "r²SCAN", "program": "our DFT code", "energy_above_hull_meV_per_atom": 0, "magnetic_order": "none"}, "notes_on_the_results": {"notes": ["By Löwdin's projections, Al's p orbital along the axis of Vzz holds 0.87 electrons, and the two across it 0.90 each on average. These counts move charge from anions to cations, so they compare only between sites with like neighbours, and to about 0.03 electron. In our tests an imbalance of under 0.2 electron followed the gradient poorly.", "At Lu and Ni, a coarser mesh of k-points may change the gradient by up to a quarter, or by 0.04 × 10²¹ V/m² where it is small."]}, "run_times": {"this_property": ["Our DFT code, r²SCAN single point with electric field gradients (5 atoms, 4,608 k-points): 22 s on 16 vCPUs (AMD EPYC).", "Our DFT code, r²SCAN single point with electric field gradients (5 atoms, 2,048 k-points): 31 s on 4 vCPUs (AMD EPYC).", "Our DFT code, r²SCAN single point (5 atoms, 1,152 k-points): 34 s on 4 vCPUs (AMD EPYC).", "Together these used 10 vCPU-minutes."]}}